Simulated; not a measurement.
{"series": "Core levels after adsorption of TiCl4 on AlN(10-10)", "what_changes": "how the surface is ended", "about": "These values are gathered from the members' own records, and the series may have further members that aren't given here. A pair of members is compared in the methods that have both. The methods disagree on it if two put it in opposite orders, each by more than any stated margin, and it's otherwise too close to tell if one is within that margin. Signs are counted likewise. A percentage is null where the mean size is within the margin. Agreement between methods doesn't show that they're right.", "quantities": [{"quantity": "Ti 2p3/2 binding energy from the clean face's vacuum level, in eV", "methods_and_checks": ["Plane-wave PAW DFT in VASP 6.6.1, as the difference of total energies with and without a core hole, corrected on a surface for the hole's periodic images. Each functional takes the same structure, which r²SCAN+rVV10 in our DFT code relaxed, mostly from a learned potential's proposal. Each element's binding energies are tied to one measured line, so the functionals' agreement on their size shows little, and it's their changes between members that test them. The runs have a frozen core, and on our test molecules r²SCAN's 2p shifts of Al, Si, P and S were on average 6 to 7% larger than all-electron PySCF's, by up to 0.6 eV, and some metals' were off by as large a share or more. A small shift whose initial- and final-state parts nearly cancel can be off by a larger one. A member with unlike atoms of an element gives the sort that its note names. Unless the quantity names an element, that atom can be of another element from one member to the next, as the one that binds comes first. Outside metals each face has its own zero, its vacuum level, so a change of binding energy between faces includes that of their potentials, and spectra wouldn't show it as it stands. Members can differ in their site and coverage, and their own records have the known errors."], "members": [{"member": "bare AlN(10-10)", "note": "2p3/2 of Ti in TiCl4, bonded to 4 Cl, and to 2 N of the surface; its own record has a doubt; its sort is unchecked against measurements. Its energy was slow to settle, probably as electrons drifted into a level that the hole pulls down, so every functional's value may include some or all of that transfer. Its values, but for PBEsol's, are from a second start, which stops sooner, with less transfer of electrons, and where a transfer is real the first may be the better.", "r²SCAN": 462.23, "HSE06": 462.28, "PBEsol": 461.86}, {"member": "AlN(10-10), with one NH₂ on each top Al and one H on each top N", "note": "2p3/2 of Ti in TiCl4, bonded to 4 Cl, and to 2 N of the surface; its own record has a doubt; its sort is unchecked against measurements. Its energy was slow to settle, probably as electrons drifted into a level that the hole pulls down, so every functional's value may include some or all of that transfer.", "r²SCAN": 461.77, "HSE06": 461.65, "PBEsol": 461.37}, {"member": "AlN(10-10), with one OH on each top Al and one H on each top N", "note": "2p3/2 of Ti in TiCl4, bonded to 4 Cl, and to 2 O of the surface; its own record has a doubt; its sort is unchecked against measurements. Its energy was slow to settle, probably as electrons drifted into a level that the hole pulls down, so every functional's value may include some or all of that transfer.", "r²SCAN": 463.11, "HSE06": 463.22, "PBEsol": 462.62}], "agreement": {"margin": 0.1, "all methods": {"on_each_member's_sign": {"agree": 3, "disagree": 0}, "on_each_pair's_order": {"agree": 3, "disagree": 0}}, "HSE06 against r²SCAN": {"on_each_member's_sign": {"agree": 3, "disagree": 0}, "on_each_pair's_order": {"agree": 3, "disagree": 0}, "mean_difference": 0.0133, "mean_absolute_difference_as_percent_of_the_mean_size": 0.0, "mean_absolute_difference_in_changes_between_members_as_percent_of_their_mean_size": 17.2}, "PBEsol against r²SCAN": {"on_each_member's_sign": {"agree": 3, "disagree": 0}, "on_each_pair's_order": {"agree": 3, "disagree": 0}, "mean_difference": -0.42, "mean_absolute_difference_as_percent_of_the_mean_size": 0.1, "mean_absolute_difference_in_changes_between_members_as_percent_of_their_mean_size": 9.0}}}, {"quantity": "shift from free TiCl4's Ti bonded to 4 Cl, in eV", "methods_and_checks": ["Plane-wave PAW DFT in VASP 6.6.1, as the difference of total energies with and without a core hole, corrected on a surface for the hole's periodic images. Each functional takes the same structure, which r²SCAN+rVV10 in our DFT code relaxed, mostly from a learned potential's proposal. Each element's binding energies are tied to one measured line, so the functionals' agreement on their size shows little, and it's their changes between members that test them. The runs have a frozen core, and on our test molecules r²SCAN's 2p shifts of Al, Si, P and S were on average 6 to 7% larger than all-electron PySCF's, by up to 0.6 eV, and some metals' were off by as large a share or more. A small shift whose initial- and final-state parts nearly cancel can be off by a larger one. A member with unlike atoms of an element gives the sort that its note names. Unless the quantity names an element, that atom can be of another element from one member to the next, as the one that binds comes first. Outside metals each face has its own zero, its vacuum level, so a change of binding energy between faces includes that of their potentials, and spectra wouldn't show it as it stands. Members can differ in their site and coverage, and their own records have the known errors."], "members": [{"member": "bare AlN(10-10)", "note": "2p3/2 of Ti in TiCl4, bonded to 4 Cl, and to 2 N of the surface; counted from free TiCl4's Ti bonded to 4 Cl; its own record has a doubt; its sort is unchecked against measurements. Its energy was slow to settle, probably as electrons drifted into a level that the hole pulls down, so every functional's value may include some or all of that transfer. Its values, but for PBEsol's, are from a second start, which stops sooner, with less transfer of electrons, and where a transfer is real the first may be the better.", "r²SCAN": -2.73, "HSE06": -2.68, "PBEsol": -2.69}, {"member": "AlN(10-10), with one NH₂ on each top Al and one H on each top N", "note": "2p3/2 of Ti in TiCl4, bonded to 4 Cl, and to 2 N of the surface; counted from free TiCl4's Ti bonded to 4 Cl; its own record has a doubt; its sort is unchecked against measurements. Its energy was slow to settle, probably as electrons drifted into a level that the hole pulls down, so every functional's value may include some or all of that transfer.", "r²SCAN": -3.18, "HSE06": -3.31, "PBEsol": -3.19}, {"member": "AlN(10-10), with one OH on each top Al and one H on each top N", "note": "2p3/2 of Ti in TiCl4, bonded to 4 Cl, and to 2 O of the surface; counted from free TiCl4's Ti bonded to 4 Cl; its own record has a doubt; its sort is unchecked against measurements. Its energy was slow to settle, probably as electrons drifted into a level that the hole pulls down, so every functional's value may include some or all of that transfer.", "r²SCAN": -1.84, "HSE06": -1.74, "PBEsol": -1.94}], "agreement": {"margin": 0.1, "all methods": {"on_each_member's_sign": {"agree": 3, "disagree": 0}, "on_each_pair's_order": {"agree": 3, "disagree": 0}}, "HSE06 against r²SCAN": {"on_each_member's_sign": {"agree": 3, "disagree": 0}, "on_each_pair's_order": {"agree": 3, "disagree": 0}, "mean_difference": 0.00667, "mean_absolute_difference_as_percent_of_the_mean_size": 3.6, "mean_absolute_difference_in_changes_between_members_as_percent_of_their_mean_size": 17.2}, "PBEsol against r²SCAN": {"on_each_member's_sign": {"agree": 3, "disagree": 0}, "on_each_pair's_order": {"agree": 3, "disagree": 0}, "mean_difference": -0.0233, "mean_absolute_difference_as_percent_of_the_mean_size": 1.9, "mean_absolute_difference_in_changes_between_members_as_percent_of_their_mean_size": 10.4}}}, {"quantity": "Cl 2p3/2 binding energy from the clean face's vacuum level, in eV", "methods_and_checks": ["Plane-wave PAW DFT in VASP 6.6.1, as the difference of total energies with and without a core hole, corrected on a surface for the hole's periodic images. Each functional takes the same structure, which r²SCAN+rVV10 in our DFT code relaxed, mostly from a learned potential's proposal. Each element's binding energies are tied to one measured line, so the functionals' agreement on their size shows little, and it's their changes between members that test them. The runs have a frozen core, and on our test molecules r²SCAN's 2p shifts of Al, Si, P and S were on average 6 to 7% larger than all-electron PySCF's, by up to 0.6 eV, and some metals' were off by as large a share or more. A small shift whose initial- and final-state parts nearly cancel can be off by a larger one. A member with unlike atoms of an element gives the sort that its note names. Unless the quantity names an element, that atom can be of another element from one member to the next, as the one that binds comes first. Outside metals each face has its own zero, its vacuum level, so a change of binding energy between faces includes that of their potentials, and spectra wouldn't show it as it stands. Members can differ in their site and coverage, and their own records have the known errors."], "members": [{"member": "bare AlN(10-10)", "note": "2p3/2 of Cl in TiCl4, bonded to Ti, and to Al of the surface; its own record has a doubt; its sort is unchecked against measurements", "r²SCAN": 204.05, "HSE06": 204.06, "PBEsol": 204.06}, {"member": "AlN(10-10), with one NH₂ on each top Al and one H on each top N", "note": "2p3/2 of Cl in TiCl4, bonded to Ti; its sort is unchecked against measurements", "r²SCAN": 202.36, "HSE06": 202.4, "PBEsol": 202.38}, {"member": "AlN(10-10), with one OH on each top Al and one H on each top N", "note": "2p3/2 of Cl in TiCl4, bonded to Ti; its sort is unchecked against measurements", "r²SCAN": 203.01, "HSE06": 203.04, "PBEsol": 203.0}], "agreement": {"margin": 0.1, "all methods": {"on_each_member's_sign": {"agree": 3, "disagree": 0}, "on_each_pair's_order": {"agree": 3, "disagree": 0}}, "HSE06 against r²SCAN": {"on_each_member's_sign": {"agree": 3, "disagree": 0}, "on_each_pair's_order": {"agree": 3, "disagree": 0}, "mean_difference": 0.0267, "mean_absolute_difference_as_percent_of_the_mean_size": 0.0, "mean_absolute_difference_in_changes_between_members_as_percent_of_their_mean_size": 1.8}, "PBEsol against r²SCAN": {"on_each_member's_sign": {"agree": 3, "disagree": 0}, "on_each_pair's_order": {"agree": 3, "disagree": 0}, "mean_difference": 0.00667, "mean_absolute_difference_as_percent_of_the_mean_size": 0.0, "mean_absolute_difference_in_changes_between_members_as_percent_of_their_mean_size": 1.8}}}, {"quantity": "shift from free TiCl4's Cl bonded to Ti, in eV", "methods_and_checks": ["Plane-wave PAW DFT in VASP 6.6.1, as the difference of total energies with and without a core hole, corrected on a surface for the hole's periodic images. Each functional takes the same structure, which r²SCAN+rVV10 in our DFT code relaxed, mostly from a learned potential's proposal. Each element's binding energies are tied to one measured line, so the functionals' agreement on their size shows little, and it's their changes between members that test them. The runs have a frozen core, and on our test molecules r²SCAN's 2p shifts of Al, Si, P and S were on average 6 to 7% larger than all-electron PySCF's, by up to 0.6 eV, and some metals' were off by as large a share or more. A small shift whose initial- and final-state parts nearly cancel can be off by a larger one. A member with unlike atoms of an element gives the sort that its note names. Unless the quantity names an element, that atom can be of another element from one member to the next, as the one that binds comes first. Outside metals each face has its own zero, its vacuum level, so a change of binding energy between faces includes that of their potentials, and spectra wouldn't show it as it stands. Members can differ in their site and coverage, and their own records have the known errors."], "members": [{"member": "bare AlN(10-10)", "note": "2p3/2 of Cl in TiCl4, bonded to Ti, and to Al of the surface; counted from free TiCl4's Cl bonded to Ti; its own record has a doubt; its sort is unchecked against measurements", "r²SCAN": -1.98, "HSE06": -2.01, "PBEsol": -1.97}, {"member": "AlN(10-10), with one NH₂ on each top Al and one H on each top N", "note": "2p3/2 of Cl in TiCl4, bonded to Ti; counted from free TiCl4's Cl bonded to Ti; its sort is unchecked against measurements", "r²SCAN": -3.66, "HSE06": -3.66, "PBEsol": -3.65}, {"member": "AlN(10-10), with one OH on each top Al and one H on each top N", "note": "2p3/2 of Cl in TiCl4, bonded to Ti; counted from free TiCl4's Cl bonded to Ti; its sort is unchecked against measurements", "r²SCAN": -3.01, "HSE06": -3.03, "PBEsol": -3.03}], "agreement": {"margin": 0.1, "all methods": {"on_each_member's_sign": {"agree": 3, "disagree": 0}, "on_each_pair's_order": {"agree": 3, "disagree": 0}}, "HSE06 against r²SCAN": {"on_each_member's_sign": {"agree": 3, "disagree": 0}, "on_each_pair's_order": {"agree": 3, "disagree": 0}, "mean_difference": -0.0167, "mean_absolute_difference_as_percent_of_the_mean_size": 0.6, "mean_absolute_difference_in_changes_between_members_as_percent_of_their_mean_size": 1.8}, "PBEsol against r²SCAN": {"on_each_member's_sign": {"agree": 3, "disagree": 0}, "on_each_pair's_order": {"agree": 3, "disagree": 0}, "mean_difference": 0.0, "mean_absolute_difference_as_percent_of_the_mean_size": 0.5, "mean_absolute_difference_in_changes_between_members_as_percent_of_their_mean_size": 1.8}}}, {"quantity": "shift from the substrate's own line, of a surface atom that the species has changed, in eV", "methods_and_checks": ["Plane-wave PAW DFT in VASP 6.6.1, as the difference of total energies with and without a core hole, corrected on a surface for the hole's periodic images. Each functional takes the same structure, which r²SCAN+rVV10 in our DFT code relaxed, mostly from a learned potential's proposal. Each element's binding energies are tied to one measured line, so the functionals' agreement on their size shows little, and it's their changes between members that test them. The runs have a frozen core, and on our test molecules r²SCAN's 2p shifts of Al, Si, P and S were on average 6 to 7% larger than all-electron PySCF's, by up to 0.6 eV, and some metals' were off by as large a share or more. A small shift whose initial- and final-state parts nearly cancel can be off by a larger one. A member with unlike atoms of an element gives the sort that its note names. Unless the quantity names an element, that atom can be of another element from one member to the next, as the one that binds comes first. Outside metals each face has its own zero, its vacuum level, so a change of binding energy between faces includes that of their potentials, and spectra wouldn't show it as it stands. Members can differ in their site and coverage, and their own records have the known errors."], "members": [{"member": "bare AlN(10-10)", "note": "2p3/2 of surface Al bonded to 3 N, and to Cl of the species; the mean of 2 at 0.47 and 2 at 1.23 in r²SCAN; its own record has a doubt; its sort is unchecked against measurements", "r²SCAN": 0.85, "HSE06": 0.9, "PBEsol": 0.78}, {"member": "AlN(10-10), with one NH₂ on each top Al and one H on each top N", "note": "1s of surface N bonded to 2 H and Al, and to Ti of the species; its sort is unchecked against measurements", "r²SCAN": 1.65, "HSE06": 1.64, "PBEsol": 1.51}], "agreement": {"margin": 0.1, "all methods": {"on_each_member's_sign": {"agree": 2, "disagree": 0}, "on_each_pair's_order": {"agree": 1, "disagree": 0}}, "HSE06 against r²SCAN": {"on_each_member's_sign": {"agree": 2, "disagree": 0}, "on_each_pair's_order": {"agree": 1, "disagree": 0}, "mean_difference": 0.02, "mean_absolute_difference_as_percent_of_the_mean_size": 2.4, "mean_absolute_difference_in_changes_between_members_as_percent_of_their_mean_size": 7.5}, "PBEsol against r²SCAN": {"on_each_member's_sign": {"agree": 2, "disagree": 0}, "on_each_pair's_order": {"agree": 1, "disagree": 0}, "mean_difference": -0.105, "mean_absolute_difference_as_percent_of_the_mean_size": 8.4, "mean_absolute_difference_in_changes_between_members_as_percent_of_their_mean_size": 8.7}}}]}